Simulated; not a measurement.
{"formula": "SrMgNiH4", "space_group": "P2_13", "property": "spin–orbit splittings at the band edges", "method": {"name": "r²SCAN with spin–orbit coupling", "program": "dft", "known_error": "In our tests on 11 semiconductors with no atom heavier than tellurium, r²SCAN's split-off energies were typically 5% under the measured ones (in Carrier and Wei, arXiv:cond-mat/0403409), while its gaps are usually too narrow, and its spin splittings have had only one test against measurement (Sakano et al., arXiv:1205.3005)."}, "notes": ["The bands, and so the gap, were made self-consistent with spin–orbit coupling, with no atom moved.", "Coordinates of k are in the reciprocal axes of the conventional cell.", "The remaining notes are on the crystal's structure and ground state.", "The gap in r²SCAN is typically 20 to 30% too narrow, by our tests."], "structure": {"cell": {"a": 6.873}, "sites": [["Sr", "4a", 0.337, 0.337, 0.337], ["Mg", "4a", 0.652, 0.652, 0.652], ["Ni", "4a", 0.0612, 0.0612, 0.0612], ["H", "4a", 0.9279, 0.9279, 0.9279], ["H", "12b", 0.0398, 0.5816, 0.2337]], "relaxed_in": "r²SCAN", "starting_structure": "a measured one, of the deuterated compound, from the Crystallography Open Database"}, "values": {"r²SCAN_gap_without_the_coupling_eV": 2.11, "r²SCAN_gap_with_the_coupling_eV": 2.1, "valence_top_at": "near k = (0.42, 0.42, 0)", "conduction_bottom_at": "X", "valence_spin_splitting_meV": 10, "conduction_spin_splitting_meV": 0}, "ground_state": {"method": "r²SCAN", "program": "dft", "energy_above_hull_meV_per_atom": 0, "magnetic_order": "none"}, "notes_on_the_results": {"notes": ["Without the coupling, neither edge is a threefold level that lies clear of the other bands, so no split-off energy is given.", "Spins at the valence edge: the band's two branches lie 10 meV apart. The edge lies 0.108 Å⁻¹ from M, where time reversal makes them meet, and 5.2 meV higher than the band there. At M the level is fourfold, or nearly, so no one linear coefficient describes it.", "Spins at the conduction edge: the band's two branches lie within 1 meV of each other. At X the level is fourfold, or nearly, so no one linear coefficient describes it."]}, "run_times": {"this_property": ["r²SCAN+SOC single point with band energies (28 atoms, 32 k-points, with a search for the band edges over many further k-points): 46 s on 16 vCPUs (AMD EPYC)."]}}